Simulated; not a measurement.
{"formula": "SrYCuTe2Se", "space_group": "Cmcm", "property": "infrared spectrum", "method": {"name": "r²SCAN+rVV10, from the harmonic vibrations at Γ and the Born charges, with the response to a field in r²SCAN", "program": "dft", "known_error": "In our tests of r²SCAN on 200 measured infrared and Raman lines of 41 crystals, half of the frequencies were within 1.6% and nine in ten within 7%, soft ones worst, but no intensity was compared with a measurement."}, "notes": ["By symmetry, the optical modes are 5Ag + 4B1g + B2g + 5B3g, seen in Raman spectra alone; 6B1u + 6B2u + 4B3u, seen in infrared spectra alone; and 2Au, seen in neither.", "Only a few kinds of bond are examined in naming a mode's motion, so it may also stretch others.", "The lines are at their harmonic, transverse frequencies. Stability away from Γ wasn't calculated. Intensities are areas, averaged over directions and for a mole of the formula as it's written. A relative one has the largest as 100, and is null where symmetry forbids the line. Brackets give the direction of the field that is absorbed. Only the main shares of the kinetic energy are given.", "The values leave out spin–orbit coupling.", "The remaining notes are on the crystal's structure and ground state.", "r²SCAN+rVV10 puts Cu's and Ag's filled d levels too high, so such a compound's gap is typically 0.6 to 1.1 eV too narrow, and can close.", "With spin–orbit coupling a gap in r²SCAN+rVV10 is usually too narrow, so it needn't be nearer the real one than the gap without."], "values": {"infrared_active_lines": 16, "strongest_line_cm-1": 147, "its_intensity_km_per_mol": 309, "total_intensity_km_per_mol": 1284, "highest_polar_longitudinal_frequency_cm-1": 214, "lines": [{"frequency_cm-1": 52, "symmetry": "Au", "relative_intensity": null, "raman_active": false, "kinetic_energy": "Te 72%, Y 28%"}, {"frequency_cm-1": 53, "symmetry": "B1u (∥ c)", "relative_intensity": 0, "raman_active": false, "kinetic_energy": "Te 51%, Y 23%, Sr 15%"}, {"frequency_cm-1": 57, "symmetry": "B1g", "relative_intensity": null, "raman_active": true, "kinetic_energy": "Cu 62%, Se 24%"}, {"frequency_cm-1": 61, "symmetry": "B3u (∥ a)", "relative_intensity": 0, "raman_active": false, "kinetic_energy": "Cu 65%, Te 17%"}, {"frequency_cm-1": 69, "symmetry": "Ag", "relative_intensity": null, "raman_active": true, "kinetic_energy": "Cu 34%, Te 25%, Sr 21%"}, {"frequency_cm-1": 73, "symmetry": "B3g", "relative_intensity": null, "raman_active": true, "kinetic_energy": "Te 61%, Cu 38%"}, {"frequency_cm-1": 77, "symmetry": "B1u (∥ c)", "relative_intensity": 2, "raman_active": false, "kinetic_energy": "Y 36%, Te 26%, Se 18%"}, {"frequency_cm-1": 80, "symmetry": "B1g", "relative_intensity": null, "raman_active": true, "kinetic_energy": "Sr 49%, Te 31%, Cu 20%"}, {"frequency_cm-1": 83, "symmetry": "B2u (∥ b)", "relative_intensity": 6, "raman_active": false, "kinetic_energy": "Te 55%, Cu 28%"}, {"frequency_cm-1": 85, "symmetry": "B3g", "relative_intensity": null, "raman_active": true, "kinetic_energy": "Sr 68%, Te 24%"}, {"frequency_cm-1": 89, "symmetry": "Ag", "relative_intensity": null, "raman_active": true, "kinetic_energy": "Sr 57%, Te 34%"}, {"frequency_cm-1": 97, "symmetry": "B1u (∥ c)", "relative_intensity": 30, "raman_active": false, "kinetic_energy": "Sr 63%, Te 20%"}, {"frequency_cm-1": 98, "symmetry": "B3u (∥ a)", "relative_intensity": 2, "raman_active": false, "kinetic_energy": "Sr 75%"}, {"frequency_cm-1": 100, "symmetry": "B2g", "relative_intensity": null, "raman_active": true, "kinetic_energy": "Te 100%"}, {"frequency_cm-1": 104, "symmetry": "B2u (∥ b)", "relative_intensity": 33, "raman_active": false, "kinetic_energy": "Sr 58%, Te 29%"}, {"frequency_cm-1": 112, "symmetry": "B1g", "relative_intensity": null, "raman_active": true, "kinetic_energy": "Te 66%, Sr 28%"}, {"frequency_cm-1": 121, "symmetry": "B3g", "relative_intensity": null, "raman_active": true, "kinetic_energy": "Te 57%, Sr 28%"}, {"frequency_cm-1": 130, "symmetry": "Ag", "relative_intensity": null, "raman_active": true, "kinetic_energy": "Te 83%"}, {"frequency_cm-1": 132, "symmetry": "B2u (∥ b)", "relative_intensity": 10, "raman_active": false, "kinetic_energy": "Y 36%, Cu 35%"}, {"frequency_cm-1": 136, "symmetry": "B1u (∥ c)", "relative_intensity": 36, "raman_active": false, "kinetic_energy": "Cu 56%, Te 33%", "motion": "stretches Cu–Te"}, {"frequency_cm-1": 136, "symmetry": "Au", "relative_intensity": null, "raman_active": false, "kinetic_energy": "Y 72%, Te 28%"}, {"frequency_cm-1": 137, "symmetry": "B3u (∥ a)", "relative_intensity": 46, "raman_active": false, "kinetic_energy": "Y 46%, Te 30%, Se 19%"}, {"frequency_cm-1": 144, "symmetry": "B1g", "relative_intensity": null, "raman_active": true, "kinetic_energy": "Se 74%, Cu 15%", "motion": "stretches Cu–Se"}, {"frequency_cm-1": 145, "symmetry": "B2u (∥ b)", "relative_intensity": 18, "raman_active": false, "kinetic_energy": "Se 46%, Te 32%"}, {"frequency_cm-1": 147, "symmetry": "B3u (∥ a)", "relative_intensity": 100, "raman_active": false, "kinetic_energy": "Se 56%, Y 18%", "motion": "stretches Cu–Se"}, {"frequency_cm-1": 151, "symmetry": "B3g", "relative_intensity": null, "raman_active": true, "kinetic_energy": "Te 54%, Cu 45%", "motion": "stretches Cu–Te"}, {"frequency_cm-1": 152, "symmetry": "Ag", "relative_intensity": null, "raman_active": true, "kinetic_energy": "Cu 49%, Se 33%, Te 17%", "motion": "stretches Cu–Te and Cu–Se"}, {"frequency_cm-1": 155, "symmetry": "Ag", "relative_intensity": null, "raman_active": true, "kinetic_energy": "Se 46%, Te 41%"}, {"frequency_cm-1": 176, "symmetry": "B1u (∥ c)", "relative_intensity": 43, "raman_active": false, "kinetic_energy": "Y 63%, Te 21%"}, {"frequency_cm-1": 176, "symmetry": "B3g", "relative_intensity": null, "raman_active": true, "kinetic_energy": "Se 92%"}, {"frequency_cm-1": 180, "symmetry": "B1u (∥ c)", "relative_intensity": 46, "raman_active": false, "kinetic_energy": "Se 50%, Y 45%"}, {"frequency_cm-1": 181, "symmetry": "B2u (∥ b)", "relative_intensity": 1, "raman_active": false, "kinetic_energy": "Y 61%, Se 19%"}, {"frequency_cm-1": 186, "symmetry": "B2u (∥ b)", "relative_intensity": 42, "raman_active": false, "kinetic_energy": "Y 70%, Te 22%"}]}, "structure": {"cell": {"a": 4.257, "b": 14.279, "c": 10.74}, "sites": [["Sr", "4c", 0, 0.2684, 0.25], ["Y", "4a", 0, 0, 0], ["Cu", "4c", 0, 0.5256, 0.25], ["Te", "8f", 0, 0.3551, 0.5647], ["Se", "4c", 0, 0.9302, 0.25]], "relaxed_in": "r²SCAN+rVV10", "starting_structure": "a calculated one from the Open Quantum Materials Database"}, "ground_state": {"method": "r²SCAN+rVV10", "program": "dft", "energy_above_hull_meV_per_atom": 8, "magnetic_order": "none"}, "notes_on_the_results": {"notes": ["The Born charges, as means over directions and each element's atoms, are 2.84 for Sr, 3.78 for Y, 0.54 for Cu, −2.32 for Te and −2.52 for Se. A line's dipole needn't follow from the mean Born charges, since their principal values run from 2.51 to 4.43 for Y, from −2.66 to −1.80 for Te and from −3.28 to −2.05 for Se."]}, "run_times": {"this_property": ["r²SCAN+rVV10 finite-difference Γ-point phonons with their ground state (12 atoms, 80 k-points): 1.9 min on 16 vCPUs (AMD EPYC).", "r²SCAN DFPT permittivity and Born charges with their ground state (12 atoms, 80 k-points, 240-point k-mesh for the density and further k-points of its own for the field's response): 2.7 min on 16 vCPUs (AMD EPYC).", "Together these used 74 vCPU-minutes."]}}